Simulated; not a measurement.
{"material": "amorphous SiO₂/largely crystalline HfO₂ with an oxide layer of 75% Li and 25% V", "family": "dipole layers between amorphous silica and largely crystalline hafnia", "design": {"dopant": "V", "codopant": "Li", "share": 75}, "added_cations_1e14_per_cm2": {"Li": 5.44, "V": 1.81}, "method": "Learned potentials made this structure. NEP89 quenched the two films, and PET-MAD relaxed them, and then, with every mass set to 25 u, melted the middle of the stack at 5000 K, held it at 3200 K for 4.5 ps, cooled it to 1400 K in 9 ps and then to 100 K, and relaxed it. r²SCAN at 500 eV (PAW, Γ point, dipole correction) then relaxed it for up to 12 steps, towards 0.12 eV/Å. Atoms tagged 0 stayed where the potentials put them, and those tagged 2 moved as one body. The undoped stacks' and crystalline oxides' values were calculated beforehand in the DFT code, with the same PAW files. A threshold shift is the vacuum step of a blank, which is the same stack with a layer of HfO₂, less this stack's.", "check_against_measurements": "This method missed its check: for six elements, differences between mean shifts were 0.32 V off, where 0.25 was allowed and predicting no change gives 0.44. That supports a large change's direction, and not its size. The other quantities are unchecked. No measured shift was compared for Li. No measured shift was compared for V.", "limits": "There is no silicon channel, gate metal or fixed charge, and the layer was put at the interface by hand. The potentials have no explicit long-range electrostatics. PET-MAD's energies favour large dipoles more than r²SCAN's do, so it probably exaggerates differences between layers. The slab's free faces can set its gap. The melt's height is fixed by an assumed volume for each oxide, which the added thickness mostly repeats.", "note": "This is one small glass. Its step scatters from glass to glass by 0.6 to 1.2 V, depending on the layer, so only the mean of many is a prediction. A state's shares are as the DFT code divides it among the atoms, and another division would give other shares.", "zero_of_the_shifts": "The blank only adds HfO₂ to HfO₂, which should shift nothing, yet its vacuum step lies 0.26 ± 0.05 V from that of the stack with no layer, for an unknown cause. So the zero of these shifts is unsure by about that much, and those from the blank were mostly more negative than the measured ones.", "threshold_shift_of_all_cells_V": {"mean": -0.813, "standard_error": 0.087, "cells": 126, "mean_from_the_stack_with_no_layer": -0.547}, "r2SCAN": {"vacuum_step_hafnia_less_silica_eV": 0.243, "slab_gap_eV": 1.755, "highest_filled_state_shares": {"O": 0.95, "Si": 0.0, "Hf": 0.05, "Li": 0.0, "V": 0.0}, "lowest_empty_state_shares": {"O": 0.3, "Si": 0.01, "Hf": 0.03, "Li": 0.0, "V": 0.66}, "threshold_shift_V": -1.533, "largest_force_left_eV_per_angstrom": 0.095, "dopants": {"Li": {"effective_coordination_number": 2.88, "oxygen_bond_angstrom": 1.941, "share_of_its_oxygens_on_Si": 0.35, "share_of_its_oxygens_on_Hf": 0.82}, "V": {"effective_coordination_number": 3.54, "oxygen_bond_angstrom": 1.696, "share_of_its_oxygens_on_Si": 0.25, "share_of_its_oxygens_on_Hf": 0.62}}, "Si_O_Si_bridges": 41, "oxygens_on_one_Si": 14, "O_O_bonds": 0}, "structure_from_the_learned_potentials": {"cell_angstrom": [10.5, 10.5, 28.0], "elements": "O Si O Si O O O Si Si Si Si O O O O O O O Si O O O O O O O O Si Si O O O Si Si Si Si O O O O O Si O Si Si O O Si O O O Si Si Si O O Si O O O O O O O O O O Si Si O O Si O O O Hf Hf O O O O Hf Hf O O Hf O O O Hf Hf O Hf O O O O O O Hf Hf Hf O Hf Hf O O O O O O O O O Hf Hf Hf O O O O Hf Hf O O O Hf O O Hf O Hf Hf O Hf O O O O Hf O O O O O Li O O Li Li V Li O Li O Li O V O O", "tags": "0001110010001000011100110010001011000011000011100001111111001111101111101221112211222212211111211122221112111111111222212222221111212121221222221111111111111111", "positions_angstrom": [[5.39, 8.342, 5.726], [2.246, 3.444, 5.81], [2.34, 6.485, 7.794], [2.023, 8.772, 11.476], [9.12, 5.306, 10.578], [3.317, 8.313, 12.297], [1.194, 2.421, 5.093], [0.856, 8.887, 6.309], [7.786, 4.566, 9.975], [4.861, 2.137, 6.425], [2.404, 6.354, 6.165], [0.125, 1.775, 7.418], [9.12, 9.899, 10.648], [1.341, 10.381, 5.871], [5.27, 7.155, 8.042], [6.27, 3.005, 6.437], [5.158, 4.375, 8.285], [3.275, 3.758, 9.862], [1.391, 1.396, 11.151], [6.609, 9.272, 14.306], [3.773, 2.955, 5.518], [7.704, 4.504, 8.32], [6.36, 3.657, 13.212], [6.504, 6.374, 14.591], [3.962, 6.274, 5.796], [1.108, 8.76, 7.906], [2.342, 8.183, 9.998], [6.443, 4.4, 7.29], [5.823, 9.786, 6.34], [7.312, 9.922, 5.751], [7.032, 0.518, 9.709], [1.628, 7.661, 5.57], [5.64, 6.711, 16.036], [6.933, 1.821, 10.605], [0.986, 2.712, 8.398], [5.941, 8.342, 8.898], [6.418, 5.698, 6.297], [5.719, 9.681, 7.969], [2.017, 10.438, 11.481], [9.463, 10.12, 13.334], [4.353, 1.982, 7.976], [0.433, 1.247, 5.914], [5.031, 0.62, 5.866], [8.786, 10.09, 6.304], [9.218, 0.375, 11.997], [5.12, 8.581, 10.25], [0.626, 8.195, 12.012], [1.553, 7.498, 8.808], [9.752, 8.802, 6.041], [9.444, 0.815, 5.452], [1.853, 4.984, 5.475], [2.715, 4.015, 11.364], [0.159, 5.137, 10.078], [4.864, 8.739, 11.87], [10.343, 1.491, 11.624], [2.363, 2.491, 11.915], [2.63, 2.303, 15.221], [5.458, 2.457, 10.362], [0.121, 3.906, 9.045], [8.699, 10.322, 7.919], [7.546, 8.367, 9.256], [6.562, 5.213, 10.816], [5.927, 8.242, 16.555], [0.344, 6.62, 9.439], [1.496, 1.723, 9.574], [2.088, 3.343, 7.409], [8.497, 7.593, 12.801], [8.137, 9.899, 9.344], [4.554, 3.119, 9.128], [7.985, 2.992, 10.327], [10.372, 0.566, 16.058], [5.295, 6.881, 6.44], [2.256, 1.838, 16.819], [7.85, 0.437, 22.903], [7.522, 9.187, 21.09], [10.477, 8.294, 13.974], [5.644, 5.5, 12.566], [6.506, 7.477, 19.261], [10.291, 0.442, 22.852], [4.993, 9.193, 20.894], [5.763, 0.233, 17.042], [0.144, 5.521, 18.514], [1.16, 3.936, 21.379], [2.599, 3.935, 22.905], [5.04, 7.441, 22.852], [8.996, 5.687, 22.479], [0.773, 8.42, 17.076], [7.85, 3.936, 22.907], [2.273, 2.186, 21.091], [8.156, 2.438, 19.01], [1.538, 10.322, 16.794], [0.916, 7.281, 19.36], [2.27, 7.443, 15.951], [6.83, 0.676, 19.318], [2.6, 0.436, 22.905], [1.016, 6.64, 14.617], [3.367, 9.32, 16.394], [1.447, 9.218, 14.812], [7.522, 2.188, 21.092], [3.744, 5.686, 22.48], [3.745, 9.185, 22.479], [6.41, 3.938, 21.38], [3.14, 3.81, 15.516], [7.397, 5.711, 18.692], [6.569, 9.378, 18.338], [2.272, 9.187, 21.09], [6.637, 3.743, 19.246], [3.614, 1.133, 14.67], [4.102, 6.646, 15.576], [8.813, 8.074, 15.258], [8.709, 2.817, 14.352], [4.012, 4.036, 18.561], [6.287, 5.666, 17.072], [1.173, 2.534, 14.522], [5.006, 10.121, 15.434], [1.159, 0.437, 21.379], [8.996, 2.187, 22.48], [10.291, 3.942, 22.849], [10.245, 2.194, 20.895], [1.987, 5.929, 17.336], [7.851, 7.436, 22.904], [1.16, 7.437, 21.377], [8.995, 9.186, 22.479], [2.6, 7.435, 22.903], [10.244, 9.196, 20.893], [10.244, 5.696, 20.894], [10.191, 8.768, 18.728], [8.444, 9.475, 17.947], [8.987, 4.288, 18.849], [10.057, 2.501, 15.847], [2.272, 5.685, 21.09], [2.486, 3.914, 17.522], [6.41, 7.437, 21.379], [6.404, 1.372, 14.698], [6.409, 0.436, 21.378], [0.269, 4.137, 16.72], [7.523, 5.686, 21.093], [10.291, 7.442, 22.85], [9.04, 6.811, 18.3], [3.745, 2.186, 22.481], [4.995, 2.192, 20.896], [5.04, 3.941, 22.852], [5.041, 0.438, 22.851], [4.994, 5.695, 20.895], [3.807, 4.818, 12.231], [1.347, 4.743, 14.926], [1.302, 4.837, 11.199], [8.529, 2.043, 17.161], [3.646, 0.796, 12.782], [5.018, 2.636, 19.059], [7.534, 7.87, 14.171], [3.703, 5.546, 19.547], [5.696, 7.458, 12.447], [8.597, 0.104, 16.456], [0.879, 10.419, 18.733], [9.385, 7.682, 11.116], [1.269, 4.021, 19.245], [7.25, 2.299, 13.685], [7.673, 1.262, 12.069], [5.059, 10.204, 12.425]]}, "structure_after_r2SCAN": {"cell_angstrom": [10.5, 10.5, 28.0], "elements": "O Si O Si O O O Si Si Si Si O O O O O O O Si O O O O O O O O Si Si O O O Si Si Si Si O O O O O Si O Si Si O O Si O O O Si Si Si O O Si O O O O O O O O O O Si Si O O Si O O O Hf Hf O O O O Hf Hf O O Hf O O O Hf Hf O Hf O O O O O O Hf Hf Hf O Hf Hf O O O O O O O O O Hf Hf Hf O O O O Hf Hf O O O Hf O O Hf O Hf Hf O Hf O O O O Hf O O O O O Li O O Li Li V Li O Li O Li O V O O", "tags": "0001110010001000011100110010001011000011000011100001111111001111101111101221112211222212211111211122221112111111111222212222221111212121221222221111111111111111", "positions_angstrom": [[5.39, 8.342, 5.726], [2.246, 3.444, 5.81], [2.34, 6.485, 7.794], [2.075, 8.775, 11.479], [9.119, 5.266, 10.579], [3.386, 8.391, 12.312], [1.194, 2.421, 5.093], [0.856, 8.887, 6.309], [7.79, 4.521, 9.981], [4.861, 2.137, 6.425], [2.404, 6.354, 6.165], [0.125, 1.775, 7.418], [9.14, 9.859, 10.638], [1.341, 10.381, 5.871], [5.27, 7.155, 8.042], [6.27, 3.005, 6.437], [5.158, 4.375, 8.285], [3.28, 3.754, 9.857], [1.398, 1.391, 11.156], [6.609, 9.108, 14.28], [3.773, 2.955, 5.518], [7.704, 4.504, 8.32], [6.351, 3.531, 13.194], [6.614, 6.169, 14.487], [3.962, 6.274, 5.796], [1.108, 8.76, 7.906], [2.36, 8.157, 10.002], [6.443, 4.4, 7.29], [5.823, 9.786, 6.34], [7.312, 9.922, 5.751], [7.039, 0.496, 9.704], [1.628, 7.661, 5.57], [5.769, 6.377, 15.969], [6.927, 1.775, 10.632], [0.986, 2.712, 8.398], [5.941, 8.342, 8.898], [6.418, 5.698, 6.297], [5.719, 9.681, 7.969], [2.047, 10.434, 11.443], [9.499, 10.025, 13.318], [4.353, 1.982, 7.976], [0.433, 1.247, 5.914], [5.031, 0.62, 5.866], [8.786, 10.09, 6.304], [9.238, 0.321, 12.006], [5.097, 8.476, 10.224], [0.694, 8.169, 12.019], [1.553, 7.498, 8.808], [9.752, 8.802, 6.041], [9.444, 0.815, 5.452], [1.853, 4.984, 5.475], [2.713, 4.014, 11.359], [0.155, 5.138, 10.077], [4.948, 8.702, 11.837], [10.348, 1.449, 11.622], [2.347, 2.502, 11.912], [2.667, 1.922, 15.134], [5.457, 2.426, 10.359], [0.121, 3.906, 9.045], [8.699, 10.322, 7.919], [7.545, 8.364, 9.235], [6.56, 5.138, 10.826], [6.057, 7.893, 16.511], [0.33, 6.624, 9.426], [1.493, 1.725, 9.574], [2.088, 3.343, 7.409], [8.514, 7.503, 12.744], [8.145, 9.888, 9.347], [4.564, 3.113, 9.136], [7.979, 2.942, 10.31], [10.453, 0.196, 16.102], [5.295, 6.881, 6.44], [2.392, 1.467, 16.754], [8.0, -0.021, 22.836], [7.672, 8.729, 21.022], [10.576, 8.156, 13.994], [5.658, 5.415, 12.585], [6.633, 7.014, 19.19], [10.441, -0.016, 22.785], [5.144, 8.735, 20.826], [5.786, -0.127, 17.111], [0.261, 5.082, 18.454], [1.31, 3.479, 21.311], [2.749, 3.478, 22.838], [5.191, 6.984, 22.784], [9.146, 5.229, 22.411], [0.869, 8.052, 17.004], [8.0, 3.479, 22.84], [2.423, 1.729, 21.024], [8.3, 2.006, 18.972], [1.635, 9.984, 16.815], [1.055, 6.837, 19.279], [2.365, 7.099, 15.899], [7.0, 0.234, 19.27], [2.75, -0.022, 22.837], [1.053, 6.429, 14.536], [3.454, 8.933, 16.401], [1.577, 9.006, 14.785], [7.672, 1.73, 21.024], [3.895, 5.228, 22.412], [3.896, 8.727, 22.411], [6.56, 3.48, 21.313], [3.139, 3.449, 15.368], [7.518, 5.267, 18.614], [6.673, 8.942, 18.338], [2.422, 8.729, 21.023], [6.773, 3.302, 19.175], [3.693, 0.779, 14.606], [4.229, 6.299, 15.497], [8.869, 7.932, 15.214], [8.727, 2.625, 14.33], [4.179, 3.639, 18.411], [6.457, 5.295, 16.94], [1.193, 2.04, 14.458], [5.051, 9.833, 15.489], [1.309, -0.021, 21.312], [9.146, 1.73, 22.413], [10.441, 3.484, 22.782], [10.395, 1.736, 20.827], [2.065, 5.527, 17.182], [8.001, 6.979, 22.837], [1.31, 6.979, 21.309], [9.146, 8.729, 22.412], [2.75, 6.978, 22.836], [10.394, 8.738, 20.826], [10.394, 5.238, 20.826], [10.306, 8.314, 18.688], [8.545, 9.021, 17.932], [9.123, 3.852, 18.795], [10.085, 2.118, 15.776], [2.422, 5.228, 21.023], [2.623, 3.529, 17.426], [6.56, 6.979, 21.312], [6.406, 1.229, 14.734], [6.559, -0.022, 21.311], [0.336, 3.724, 16.638], [7.673, 5.228, 21.025], [10.441, 6.984, 22.782], [9.168, 6.378, 18.247], [3.895, 1.728, 22.413], [5.145, 1.735, 20.829], [5.19, 3.483, 22.784], [5.191, -0.019, 22.784], [5.144, 5.238, 20.828], [3.807, 4.8, 12.228], [1.334, 4.467, 14.938], [1.309, 4.852, 11.182], [8.585, 1.636, 17.101], [3.791, 0.63, 12.724], [5.159, 2.196, 18.964], [7.587, 7.734, 14.13], [3.841, 5.066, 19.519], [5.699, 7.378, 12.43], [8.707, -0.257, 16.537], [0.994, 10.0, 18.738], [9.467, 7.761, 11.131], [1.446, 3.61, 19.152], [7.226, 2.167, 13.715], [7.701, 1.202, 12.07], [5.266, 10.193, 12.226]]}, "run_times": ["melt and quench of 2 cells with the learned potential PET-MAD, 64 runs (160 atoms): 2,052 to 5,844 s each on 4 vCPUs (AMD EPYC, Intel Xeon).", "r²SCAN relaxation, 127 runs (160 atoms): 99 to 671 s each on 16 vCPUs (AMD EPYC, Intel Xeon).", "HSE06 single point, 4 runs (160 atoms): 463 to 882 s each on 16 vCPUs (AMD EPYC, Intel Xeon)."]}